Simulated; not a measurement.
{"formula": "Sr2AgSn3", "space_group": "Cm", "property": "optical response and colour of a metal", "method": {"name": "r²SCAN", "program": "dft", "known_error": "In our tests on 21 metals, its reflectance near 633 nm missed the measured one by 4 percentage points in the median, but by 19 to 28 in copper, TiN and AuAl₂, and in an earlier test by 38 in VN."}, "notes": ["The spectrum is that of independent particles, without local fields or spin–orbit coupling. The free electrons' damping isn't calculated, but taken as 0.1 eV. The transitions between bands are smeared by 0.1 eV, and their lifetimes, which would smooth peaks and dips, are left out.", "A reflectance is a flat surface's at normal incidence, and the colour is that of its mirror reflection in daylight. They and ε are means over polarisations. The film is free-standing and has that mean ε, and the sunlight is AM1.5G. The sphere is far smaller than the wavelength, and a value for a range is a mean over photon energy. The dip is the lowest clear local minimum from 390 to 750 nm, and its place is only rough.", "The lowest plasmon is taken as the first energy at which ε₁ rises through zero with an ε₂ under 2, or under 5 if that zero is sharp. The strongest peak of energy loss can lie far higher. Over 8 eV ε₁ often grazes zero, so the plasmon can be many eV wide, and another zero could have counted. Its energy hasn't been tested against measurement."], "structure": {"cell": {"a": 11.699, "b": 5.124, "c": 7.914, "beta": 132.8}, "sites": [["Sr", "2a", 0, 0, 0], ["Sr", "2a", 0.0944, 0, 0.5907], ["Ag", "2a", 0.3791, 0, 0.5582], ["Sn", "2a", 0.384, 0, 0.1888], ["Sn", "2a", 0.6944, 0, 0.9899], ["Sn", "2a", 0.7186, 0, 0.4055]], "relaxed_in": "r²SCAN", "starting_structure": "a calculated one from the Alexandria database"}, "values": {"unscreened_plasma_energy_of_free_electrons_eV": 3.02, "least_unscreened_plasma_energy_over_polarisations_eV": 1.97, "polarisation_of_plasmon_and_onset": "in the direction in which the crystal conducts best", "lowest_plasmon_eV": 11.82, "interband_onset_eV": null, "reflectance_percent": {"450 nm": 56, "550 nm": 54, "633 nm": 53, "650 nm": 53}, "permittivity_at_633_nm": {"ε1": 3.2, "ε2": 21}, "dip_in_reflectance": {"wavelength_nm": 600, "reflectance_percent": 53}, "interband_ε2": {"0.5 eV": 35, "0.75 eV": 27, "1 eV": 30, "1.25 eV": 26, "1.5 eV": 23, "2 eV": 20, "3 eV": 14, "5 eV": 4.5}, "colour_CIELAB": {"L*": 79, "a*": -1, "b*": -2, "C*": 2}, "sunlight_absorbed_by_an_opaque_piece_percent": 44, "daylight_through_a_10_nm_film_percent": 21, "width_of_hyperbolic_range_eV": 0.0, "absorption_of_a_small_sphere_in_water_um2_per_um3": {"400 to 700 nm": 14, "700 to 1350 nm": 4.9}, "mean_interband_ε2_from_800_to_2500_nm": 28}, "ground_state": {"method": "r²SCAN", "program": "dft", "energy_above_hull_meV_per_atom": 64, "magnetic_order": "none"}, "notes_on_the_results": {"notes": ["The free electrons' plasma energy is 3.02 eV (3.7 along b, 3.1 perpendicular to the bc plane and 2.0 along c). The plasmon is given for light polarised in the direction in which the crystal conducts best. That polarisation's ε₁ first rises through zero at 0.89 eV, but with an ε₂ of 31 that is too damped to count as a plasmon. The lowest zero that is sharp, or has little loss, is the plasmon at 11.82 eV.", "For light polarised in the direction in which the crystal conducts best, the ε₂ of the transitions between bands is already over 1 at 0.3 eV, the lowest energy that is looked at, so no onset is given. A clear window, in which it stays under 1 just above the plasmon, is looked for only where the plasmon lies under 5 eV.", "At 633 nm, by axis, ε is −2.8 + 17i along b, 0.42 + 25i at 30° from a and 12 + 20i at 13° from c. Depending on the polarisation, the reflectance runs from 49 to 56%, a contrast of 8 points by the unrounded values.", "The absorption of a small sphere of it in water has no strong, clear peak between 0.5 and 5 eV, but rises to 118 μm² per μm³ by 5 eV. The sphere's plasmon needs ε₁ near −3.5 and a small ε₂.", "From 1.09 eV to 2.42 eV, ε₁ is negative for one polarisation and positive for another, and that is the widest of several such stretches. But to count as hyperbolic it has to be larger in size than ε₂ in both, and no such range is 0.05 eV wide. Within that stretch it comes nearest at 1.28 eV, where ε is −4.7 + 27i along b and 12 + 24i at 12° from c."]}, "run_times": {"this_property": ["r²SCAN single point with independent-particle optics (6 atoms, 360 k-points, 99 bands, k·p interpolation between the k-points): 2.5 min on 4 vCPUs (AMD EPYC)."]}}